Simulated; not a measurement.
{"material": "amorphous SiO₂/largely crystalline HfO₂ with an oxide layer of 75% Ti and 25% C", "family": "dipole layers between amorphous silica and largely crystalline hafnia", "design": {"dopant": "Ti", "codopant": "C", "share": 25}, "added_cations_1e14_per_cm2": {"C": 1.81, "Ti": 5.44}, "method": "Learned potentials made this structure. NEP89 quenched the two films, and PET-MAD relaxed them, and then, with every mass set to 25 u, melted the middle of the stack at 5000 K, held it at 3200 K for 4.5 ps, cooled it to 1400 K in 9 ps and then to 100 K, and relaxed it. r²SCAN at 500 eV (PAW, Γ point, dipole correction) then relaxed it for up to 12 steps, towards 0.12 eV/Å. Atoms tagged 0 stayed where the potentials put them, and those tagged 2 moved as one body. The undoped stacks' and crystalline oxides' values were calculated beforehand in the DFT code, with the same PAW files. A threshold shift is the vacuum step of a blank, which is the same stack with a layer of HfO₂, less this stack's. In trials with C alone, no chain of bonds joined the silica to the hafnia in 12 of 16 cells. The shift of such a cell is that of two separate faces with the oxide between them, and not of a bonded gate stack. About half of the carbon was free CO₂.", "check_against_measurements": "This method missed its check: for six elements, differences between mean shifts were 0.32 V off, where 0.25 was allowed and predicting no change gives 0.44. That supports a large change's direction, and not its size. The other quantities are unchecked. No measured shift was compared for C. Measured with Ti alone, in other stacks: about +0.25 V for 1 nm of its oxide (Maeng et al., Applied Physics Letters 96, 082905, 2010).", "limits": "There is no silicon channel, gate metal or fixed charge, and the layer was put at the interface by hand. The potentials have no explicit long-range electrostatics. PET-MAD's energies favour large dipoles more than r²SCAN's do, so it probably exaggerates differences between layers. The slab's free faces can set its gap. The melt's height is fixed by an assumed volume for each oxide, which the added thickness mostly repeats.", "note": "This is one small glass. Its step scatters from glass to glass by 0.6 to 1.2 V, depending on the layer, so only the mean of many is a prediction. A state's shares are as the DFT code divides it among the atoms, and another division would give other shares.", "zero_of_the_shifts": "The blank only adds HfO₂ to HfO₂, which should shift nothing, yet its vacuum step lies 0.26 ± 0.05 V from that of the stack with no layer, for an unknown cause. So the zero of these shifts is unsure by about that much, and those from the blank were mostly more negative than the measured ones. This layer's mean shift is negative from the blank and positive from the stack with no layer, so the calculation doesn't show which way it moves a threshold.", "threshold_shift_of_all_cells_V": {"mean": -0.143, "standard_error": 0.059, "cells": 124, "mean_from_the_stack_with_no_layer": 0.131}, "r2SCAN": {"vacuum_step_hafnia_less_silica_eV": -1.086, "slab_gap_eV": 3.243, "highest_filled_state_shares": {"O": 0.95, "Si": 0.0, "Hf": 0.05, "Ti": 0.0, "C": 0.0}, "lowest_empty_state_shares": {"O": 0.21, "Si": 0.01, "Hf": 0.01, "Ti": 0.77, "C": 0.0}, "threshold_shift_V": -0.842, "largest_force_left_eV_per_angstrom": 0.071, "dopants": {"C": {"effective_coordination_number": 2.93, "oxygen_bond_angstrom": 1.28, "share_of_its_oxygens_on_Si": 0.0, "share_of_its_oxygens_on_Hf": 0.67}, "Ti": {"effective_coordination_number": 4.21, "oxygen_bond_angstrom": 1.861, "share_of_its_oxygens_on_Si": 0.3, "share_of_its_oxygens_on_Hf": 0.61}}, "Si_O_Si_bridges": 43, "oxygens_on_one_Si": 10, "O_O_bonds": 0}, "structure_from_the_learned_potentials": {"cell_angstrom": [10.5, 10.5, 29.0], "elements": "O O O O Si O O Si Si Si O O Si O O O O Si Si O O O O O Si Si O Si O O O O O Si Si Si O Si Si Si Si O O O O O O Si O O O O O O O O O O Si Si Si O O Si O O Si O O O Si O O O O O Hf O O Hf O O O O Hf O O O O O O O Hf O Hf O Hf O O Hf O O Hf Hf Hf Hf O Hf Hf O O Hf O O Hf O O O O O O Hf Hf O Hf O O O O O Hf Hf Hf O O Hf O Hf O O Hf O O O Ti O Ti O C O O O Ti O O O O O O O O Ti O O Ti C O Ti", "tags": "101101000001100010010001011001010111111110001101100101011110111010010001211112222122122111112211122211121112211212122121211121121212222212211222111111111111111111111111", "positions_angstrom": [[1.119, 6.184, 10.638], [8.428, 9.501, 7.275], [1.003, 2.745, 9.633], [0.11, 7.618, 12.802], [6.46, 1.243, 5.798], [8.024, 7.806, 12.285], [7.334, 5.438, 5.515], [0.918, 10.482, 6.312], [5.293, 10.36, 8.043], [8.407, 6.592, 5.974], [3.147, 2.494, 5.881], [7.478, 5.693, 10.982], [6.901, 8.243, 11.176], [2.041, 4.934, 5.852], [6.105, 4.55, 7.765], [6.341, 0.931, 7.391], [5.068, 10.364, 9.619], [0.314, 2.493, 8.125], [7.405, 8.448, 7.97], [1.861, 9.585, 9.974], [0.814, 1.424, 7.035], [8.409, 8.034, 5.143], [5.873, 8.886, 7.582], [4.945, 5.009, 10.164], [0.693, 5.272, 6.719], [5.211, 0.111, 11.22], [5.717, 1.644, 11.518], [3.574, 0.929, 5.926], [9.287, 2.164, 8.518], [5.268, 2.611, 9.23], [3.861, 0.274, 7.402], [2.514, 8.037, 11.957], [2.281, 0.068, 5.414], [0.55, 9.307, 9.072], [1.402, 6.883, 12.091], [7.529, 2.128, 16.314], [5.753, 4.89, 12.783], [0.252, 6.383, 9.296], [9.031, 1.109, 9.733], [8.547, 4.68, 10.382], [2.351, 9.594, 11.536], [7.872, 6.982, 7.466], [10.147, 10.115, 5.364], [5.003, 0.852, 5.128], [6.356, 9.64, 11.77], [10.3, 7.914, 9.336], [0.218, 3.897, 7.384], [6.494, 2.194, 10.197], [9.768, 4.194, 11.336], [9.927, 5.966, 5.948], [1.153, 6.205, 7.947], [5.61, 7.24, 11.318], [7.592, 0.254, 5.138], [1.093, 2.895, 12.452], [3.555, 4.084, 7.892], [7.447, 0.919, 9.815], [1.874, 5.63, 12.988], [7.56, 3.402, 10.19], [0.218, 2.89, 11.088], [6.264, 4.364, 6.133], [5.876, 5.647, 11.354], [9.872, 10.314, 9.433], [9.412, 5.439, 9.232], [4.898, 4.13, 8.805], [9.657, 1.655, 11.141], [6.743, 2.852, 5.684], [3.355, 4.049, 6.266], [7.278, 3.376, 15.32], [0.94, 9.397, 7.516], [4.732, 4.597, 5.578], [8.635, 9.6, 5.665], [7.418, 8.396, 9.625], [4.566, 9.563, 22.056], [0.517, 2.998, 14.965], [0.635, 10.036, 19.395], [3.0, 4.396, 20.331], [6.903, 2.64, 19.798], [7.335, 0.817, 23.816], [2.037, 9.561, 21.85], [0.795, 2.563, 23.438], [7.334, 7.819, 23.828], [5.499, 8.682, 15.196], [7.334, 4.312, 23.822], [4.891, 4.317, 23.865], [10.224, 8.22, 18.584], [4.891, 7.811, 23.867], [4.57, 2.565, 22.051], [4.703, 4.732, 15.58], [9.695, 5.537, 14.012], [4.161, 2.466, 18.6], [2.05, 4.683, 17.938], [0.745, 2.443, 18.642], [6.04, 2.564, 23.445], [9.813, 9.563, 22.059], [2.136, 6.121, 19.607], [7.231, 9.201, 17.701], [2.486, 2.634, 19.632], [4.893, 0.816, 23.867], [7.286, 6.072, 21.867], [6.038, 9.563, 23.448], [9.82, 4.262, 17.142], [5.787, 4.158, 20.163], [0.965, 1.288, 13.752], [0.79, 6.064, 23.441], [9.93, 0.954, 18.582], [7.084, 9.425, 19.711], [8.551, 0.902, 20.01], [3.452, 7.813, 22.336], [6.034, 6.064, 23.448], [8.509, 3.944, 19.925], [3.855, 10.074, 18.149], [8.699, 7.815, 22.349], [5.893, 7.978, 20.076], [7.284, 9.565, 21.863], [3.414, 5.784, 16.588], [4.569, 6.066, 22.048], [10.147, 4.317, 23.869], [7.236, 0.714, 15.554], [2.088, 7.817, 23.814], [3.034, 0.832, 20.289], [9.815, 6.067, 22.055], [9.011, 5.325, 18.543], [2.58, 9.465, 19.557], [3.23, 7.726, 20.318], [3.455, 4.315, 22.333], [7.054, 6.006, 18.242], [1.707, 7.86, 18.374], [2.041, 2.566, 21.85], [3.999, 6.014, 18.547], [2.088, 4.31, 23.807], [5.63, 6.068, 19.675], [3.457, 0.814, 22.333], [8.703, 4.316, 22.348], [10.148, 0.815, 23.868], [9.817, 2.567, 22.055], [0.793, 9.561, 23.44], [8.794, 8.259, 20.032], [8.705, 0.815, 22.345], [2.088, 0.812, 23.804], [0.08, 6.196, 19.425], [7.266, 7.535, 16.581], [2.039, 6.07, 21.854], [10.146, 7.812, 23.872], [7.29, 2.569, 21.861], [0.956, 3.652, 16.766], [7.173, 6.22, 14.927], [0.733, 4.635, 14.004], [1.29, 10.406, 12.416], [4.706, 7.905, 15.727], [6.682, 2.305, 17.706], [4.386, 1.35, 16.118], [8.555, 8.484, 15.099], [8.804, 10.269, 15.744], [9.843, 9.818, 17.29], [2.372, 2.158, 16.656], [9.037, 1.697, 16.875], [3.477, 7.595, 15.457], [9.932, 0.363, 14.538], [5.981, 0.707, 19.615], [9.149, 7.068, 17.327], [2.722, 1.154, 14.701], [4.938, 1.019, 18.008], [1.66, 5.098, 15.593], [5.178, 7.159, 16.734], [6.238, 4.733, 14.593], [3.171, 1.57, 15.84], [3.752, 10.345, 11.805], [9.042, 7.282, 13.651]]}, "structure_after_r2SCAN": {"cell_angstrom": [10.5, 10.5, 29.0], "elements": "O O O O Si O O Si Si Si O O Si O O O O Si Si O O O O O Si Si O Si O O O O O Si Si Si O Si Si Si Si O O O O O O Si O O O O O O O O O O Si Si Si O O Si O O Si O O O Si O O O O O Hf O O Hf O O O O Hf O O O O O O O Hf O Hf O Hf O O Hf O O Hf Hf Hf Hf O Hf Hf O O Hf O O Hf O O O O O O Hf Hf O Hf O O O O O Hf Hf Hf O O Hf O Hf O O Hf O O O Ti O Ti O C O O O Ti O O O O O O O O Ti O O Ti C O Ti", "tags": "101101000001100010010001011001010111111110001101100101011110111010010001211112222122122111112211122211121112211212122121211121121212222212211222111111111111111111111111", "positions_angstrom": [[1.098, 6.188, 10.618], [8.428, 9.501, 7.275], [1.012, 2.739, 9.619], [0.146, 7.574, 12.812], [6.46, 1.243, 5.798], [8.07, 7.756, 12.214], [7.334, 5.438, 5.515], [0.918, 10.482, 6.312], [5.293, 10.36, 8.043], [8.407, 6.592, 5.974], [3.147, 2.494, 5.881], [7.452, 5.7, 10.881], [6.915, 8.232, 11.166], [2.041, 4.934, 5.852], [6.105, 4.55, 7.765], [6.341, 0.931, 7.391], [5.091, 10.371, 9.62], [0.314, 2.493, 8.125], [7.405, 8.448, 7.97], [1.932, 9.477, 9.918], [0.814, 1.424, 7.035], [8.409, 8.034, 5.143], [5.873, 8.886, 7.582], [4.906, 5.054, 10.122], [0.693, 5.272, 6.719], [5.237, 0.091, 11.227], [5.735, 1.626, 11.518], [3.574, 0.929, 5.926], [9.287, 2.164, 8.518], [5.267, 2.618, 9.247], [3.861, 0.274, 7.402], [2.543, 7.99, 11.956], [2.281, 0.068, 5.414], [0.573, 9.287, 9.07], [1.423, 6.842, 12.081], [7.538, 1.997, 16.144], [5.761, 4.807, 12.674], [0.237, 6.391, 9.28], [9.048, 1.103, 9.737], [8.535, 4.677, 10.327], [2.389, 9.531, 11.486], [7.872, 6.982, 7.466], [10.147, 10.115, 5.364], [5.003, 0.852, 5.128], [6.398, 9.635, 11.77], [10.27, 7.919, 9.313], [0.218, 3.897, 7.384], [6.502, 2.176, 10.194], [9.758, 4.205, 11.291], [9.927, 5.966, 5.948], [1.153, 6.205, 7.947], [5.613, 7.246, 11.336], [7.592, 0.254, 5.138], [1.098, 2.893, 12.403], [3.555, 4.084, 7.892], [7.467, 0.907, 9.814], [1.901, 5.56, 12.926], [7.562, 3.388, 10.177], [0.212, 2.908, 11.052], [6.264, 4.364, 6.133], [5.865, 5.651, 11.301], [9.948, 10.342, 9.467], [9.409, 5.434, 9.187], [4.898, 4.13, 8.805], [9.653, 1.674, 11.151], [6.743, 2.852, 5.684], [3.355, 4.049, 6.266], [7.345, 3.219, 15.108], [0.94, 9.397, 7.516], [4.732, 4.597, 5.578], [8.635, 9.6, 5.665], [7.418, 8.401, 9.616], [4.573, 9.401, 21.856], [0.447, 2.858, 14.852], [0.661, 9.868, 19.19], [3.01, 4.226, 20.138], [6.896, 2.501, 19.61], [7.342, 0.655, 23.616], [2.044, 9.399, 21.65], [0.802, 2.401, 23.238], [7.342, 7.657, 23.627], [5.51, 8.477, 15.003], [7.342, 4.15, 23.622], [4.899, 4.155, 23.664], [10.249, 8.06, 18.383], [4.898, 7.649, 23.667], [4.577, 2.403, 21.851], [4.753, 4.522, 15.472], [9.722, 5.429, 13.907], [4.183, 2.298, 18.393], [2.052, 4.519, 17.78], [0.745, 2.284, 18.483], [6.047, 2.402, 23.245], [9.82, 9.401, 21.859], [2.147, 5.956, 19.427], [7.224, 9.068, 17.507], [2.509, 2.471, 19.431], [4.9, 0.654, 23.667], [7.293, 5.91, 21.667], [6.046, 9.401, 23.248], [9.813, 4.115, 17.015], [5.788, 4.005, 19.996], [0.857, 1.2, 13.621], [0.797, 5.902, 23.241], [9.946, 0.784, 18.407], [7.101, 9.281, 19.521], [8.563, 0.729, 19.818], [3.459, 7.652, 22.136], [6.041, 5.902, 23.248], [8.512, 3.794, 19.755], [3.872, 9.909, 17.934], [8.706, 7.653, 22.149], [5.899, 7.849, 19.886], [7.292, 9.403, 21.663], [3.446, 5.593, 16.437], [4.576, 5.904, 21.848], [10.154, 4.155, 23.669], [7.19, 0.576, 15.421], [2.095, 7.655, 23.614], [3.048, 0.668, 20.088], [9.822, 5.905, 21.855], [9.014, 5.193, 18.398], [2.603, 9.302, 19.348], [3.248, 7.564, 20.117], [3.462, 4.153, 22.133], [7.052, 5.872, 18.098], [1.731, 7.688, 18.172], [2.049, 2.404, 21.65], [4.024, 5.834, 18.388], [2.095, 4.149, 23.607], [5.632, 5.925, 19.54], [3.464, 0.652, 22.133], [8.71, 4.154, 22.148], [10.155, 0.653, 23.667], [9.824, 2.405, 21.855], [0.8, 9.399, 23.24], [8.804, 8.088, 19.826], [8.712, 0.653, 22.145], [2.095, 0.65, 23.604], [0.096, 6.051, 19.252], [7.245, 7.366, 16.457], [2.046, 5.908, 21.654], [10.153, 7.65, 23.671], [7.297, 2.408, 21.661], [0.939, 3.475, 16.63], [7.194, 6.058, 14.814], [0.746, 4.505, 13.87], [1.28, 10.368, 12.272], [4.708, 7.71, 15.536], [6.683, 2.222, 17.514], [4.334, 1.189, 15.901], [8.528, 8.33, 14.997], [8.756, 10.118, 15.603], [9.846, 9.665, 17.107], [2.328, 1.956, 16.511], [9.03, 1.542, 16.718], [3.494, 7.373, 15.241], [9.851, 0.205, 14.358], [5.997, 0.558, 19.394], [9.152, 6.907, 17.155], [2.625, 0.982, 14.534], [4.952, 0.85, 17.787], [1.702, 4.884, 15.448], [5.157, 6.994, 16.58], [6.262, 4.581, 14.46], [3.11, 1.39, 15.662], [3.779, 10.288, 11.79], [9.058, 7.173, 13.583]]}, "run_times": ["melt and quench of 2 cells with the learned potential PET-MAD, 64 runs (168 atoms): 2,254 to 6,858 s each on 4 vCPUs (AMD EPYC, Intel Xeon).", "r²SCAN relaxation, 124 runs (168 atoms): 97 to 1,110 s each on 16 vCPUs (AMD EPYC, Intel Xeon).", "HSE06 single point, 4 runs (168 atoms): 434 to 783 s each on 16 vCPUs (AMD EPYC, Intel Xeon)."]}